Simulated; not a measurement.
{"film": "hydrogenated amorphous carbon (a-C:H) with 36% H", "guest": "Pb", "charge": "0", "method": "Plane-wave PAW DFT in our DFT code, at Γ, in fixed periodic cells with one added atom of the guest. Many starts were proposed by a learned potential, and r²SCAN found every structure here, with a cutoff of 330 eV, coarse grids and a held total spin. Energies are single points at those structures, with a free spin and the program's search for lower electronic states, in r²SCAN, r²SCAN+rVV10 and PBEsol at 570 eV, and in HSE06 and DD-PBE0 at 510 eV. (The cutoffs are smooth, and the program's warnings quote their upper ends, 10% higher.) Another method may prefer another site, spin or path than r²SCAN's. DD-PBE0 is PBE0 with 1/ε∞ of exact exchange, here 0.27. A full shell with a wide gap was tested for a magnetic state only in r²SCAN. There is no spin–orbit coupling, and no thermal or zero-point term. A cell's highest filled and lowest empty Kohn–Sham levels are given where they lie at the guest, shifted for its images, which can put them outside the gap.", "cells": "The film is modelled by 5 periodic cells, with no surface, which were chosen from 12 for a low energy and a wide gap. Each was built from chosen groups, with no dangling bond, by Wooten, Winer and Weaire's bond switching on our own rough springs, at a chosen 1.75 g/cm³, so its chemistry is assumed, and a deposited film has more defects. The learned potential PET-MAD-S 1.6 then relaxed each, with or without a brief anneal, and kept whichever of 20 or more local disturbances lowered it, and r²SCAN+rVV10 relaxed it to zero stress. This record uses 2 of them.", "check_against_measurements": "This film and charge haven't been checked. In the method's main check, which it missed, singly charged ions' barriers in SiO₂ and As₂Se₃ were about a quarter too low. Six looser comparisons were from 56% too low to 31% too high, and four disputed or doubtful measurements were missed by factors of 2 to 9.", "known_errors": "Cells' barriers scatter by a median 21% of their mean. A missed chain leaves a barrier too high, and a missed site too low. Searched twice as hard from another seed, 11 barriers under 2.8 eV moved by a mean of 7% (37% at worst). Higher ones are usually too high: 11 moved by a mean of 12% (39% at worst), mostly downwards. The RPA, at r²SCAN's structures, differed from 113 full shells' barriers by a mean of 4%, and VASP's r²SCAN from 14 barriers by 1%. In cells four times as large, 9 barriers at charge +1 moved by a mean of 1.4%, and 3 other saddles weren't found again. Real films have rarer and deeper traps, and other defects, than a few small cells do.", "film_alone": {"atoms_in_a_cell": {"C": 96, "H": 54}, "density_g_per_cm3": 1.75, "r²SCAN_permittivity_at_Γ_as_a_median_of_three_cells": {"static": 3.82, "optical": 3.73}, "gap_at_Γ_eV": {"r²SCAN": 2.42, "r²SCAN+rVV10": 2.41, "PBEsol": 2.22, "HSE06": 3.15, "DD-PBE0": 4.03}}, "definitions": "A cell's barrier is the highest top on the lowest chain of hops found that takes the guest from its lowest site to a site at least 10 Å away, and counts from the lowest site. The search, in r²SCAN, pulled the guest from the low sites in many directions, ran elastic bands between some of them, converged the saddles that mattered, and relaxed to both sides of each. The other methods were run only at the first site and r²SCAN's one or two highest tops, so they can miss their own highest. It's that atom's own barrier, with no field and no other defect. The charge is the whole cell's, and the barrier has no correction for its images. The film's strain energy is that of its atoms as they stand, with the guest taken away, over the untouched film. Its lasting change compares the last site with the first, each emptied and relaxed. Two of the film's atoms count as bonded up to 0.33 Å over their covalent radii's sum, unless both are Si, Ge, B or P and they share two or more N, O or C neighbours. A bond is listed as broken or made only if their distance also changes by over 0.5 Å, and a metal's contacts with metals, Si or Ge aren't listed.", "this_charge's_mean_energy_over_the_stablest_at_mid-gap_eV": {"r²SCAN": 0.0, "HSE06": 0.0}, "methods_spread_percent_of_r²SCAN's": 4, "methods_agree_on_the_cells'_order": true, "by_cell": {"cell 1": {"search": "136 pulls and 4 bands met 46 sites and 8 converged saddles, in 4,963 force calls, of which the last 3,807 gained little or nothing.", "r²SCAN": {"lowest_site": {"film's_bonds_changed": "none", "neighbours_Å": "C 2.37, C 2.44, C 2.67", "guest's_Bader_charge_e": 0.57, "cell's_moment_μB": 0, "highest_filled_level": {"over_the_film's_valence_edge_eV": 0.93, "share_on_the_guest": 0.23}, "film's_strain_energy_eV": 1.02, "atoms_within_3.6_Å_of_the_guest_xyz": "C 0.86 0.00 2.21; C 0.27 1.31 2.04; H -0.40 -1.96 1.68; C -2.27 0.83 1.14; H -1.51 2.21 -0.25; C -2.49 -0.53 1.16; H -1.24 1.26 -2.18; H 2.40 -1.54 0.47; H 0.24 -2.93 0.05; H 0.86 2.18 1.78; H -1.65 -1.47 -2.06; C -2.50 1.87 0.03; C 2.27 -0.34 2.21; C -2.27 0.92 -2.24; H 2.51 2.13 0.51; C -0.79 -1.83 2.69; H 0.94 -0.63 -3.16; C 0.12 -0.75 3.29; C 2.90 -1.13 1.34; C -0.85 1.49 3.08; H 0.33 1.12 -3.36; C -3.08 1.29 -1.24; C -2.24 -1.33 2.46"}, "highest_top": {"distance_from_the_lowest_site_Å": 6.5, "film's_bonds_changed_since_then": "none", "neighbours_Å": "C 2.31, C 2.55", "guest's_Bader_charge_e": 0.64, "cell's_moment_μB": 0.0, "guest's_Hirshfeld_moment_μB": 0.37, "film's_strain_energy_eV": 2.7, "atoms_within_3.6_Å_of_the_guest_xyz": "C -0.62 1.27 -1.82; H 2.01 -0.46 1.26; H -0.97 0.59 2.16; C 0.92 -1.52 -1.84; H -2.29 -1.29 -0.15; H 1.27 1.38 1.86; C 0.67 0.91 -2.45; H -1.51 0.83 -2.28; H 0.20 2.72 0.87; C 1.91 -1.91 -0.97; C 1.27 -0.30 -2.60; H 0.51 -1.03 2.83; C -0.63 2.69 -1.48; H 1.72 -2.75 -0.31; C 3.05 -0.18 1.22; C -2.53 -2.03 -0.93; C -1.06 1.41 2.88; C -0.06 -2.51 -2.44; C -0.71 3.28 1.04; C -2.35 -1.43 -2.32"}, "hops": [{"top_eV": 1.36, "neighbours_at_the_top_Å": "H 2.20, H 2.30", "next_site_eV": 0.42, "neighbours_there_Å": "C 2.38, C 2.41", "guest_moves_Å": 3.5, "film's_largest_move_Å": 0.4}, {"top_eV": 1.3, "neighbours_at_the_top_Å": "H 2.24", "next_site_eV": 0.77, "neighbours_there_Å": "H 2.26, C 2.46, C 2.47, C 2.53, C 2.58", "guest_moves_Å": 2.7, "film's_largest_move_Å": 0.5}, {"top_eV": 2.34, "neighbours_at_the_top_Å": "C 2.31, C 2.55", "next_site_eV": 0.93, "neighbours_there_Å": "C 2.32, C 2.40, C 2.77", "guest_moves_Å": 5.2, "film's_largest_move_Å": 1.0}, {"top_eV": 1.56, "neighbours_at_the_top_Å": "C 2.66", "next_site_eV": 1.37, "neighbours_there_Å": "C 2.44", "guest_moves_Å": 2.7, "film's_largest_move_Å": 1.1, "lesser_sites_passed": 1}, {"top_eV": 1.01, "neighbours_at_the_top_Å": "H 2.36", "next_site_eV": 0.0, "neighbours_there_Å": "C 2.37, C 2.44, C 2.67", "guest_moves_Å": 2.2, "film's_largest_move_Å": 0.6}], "film's_bonds_changed_at_the_end": "none", "lasting_change_in_the_film_eV": 0.0}}, "cell 2": {"search": "8 paths that a learned potential proposed, 176 pulls (9 of them drawing together atoms of the film that had lost a bond) and 12 bands met 73 sites and 33 converged saddles, in 9,716 force calls, of which the last 3,817 gained little or nothing.", "r²SCAN": {"lowest_site": {"film's_bonds_changed": {"broken": {"C–H": 1}}, "neighbours_Å": "H 1.87, C 2.42", "guest's_Bader_charge_e": 0.81, "cell's_moment_μB": 0, "film's_strain_energy_eV": 3.02, "atoms_within_3.6_Å_of_the_guest_xyz": "H 0.76 -1.58 -0.66; C -2.07 -1.15 -0.47; C -2.48 -0.75 0.88; H 0.65 -1.79 1.98; H -1.70 -2.16 -0.52; C -1.74 -1.29 2.01; H 1.03 -1.04 -2.57; H 1.66 1.22 -2.15; C -2.08 0.68 -2.16; H -0.51 2.94 0.93; H 2.93 -1.32 0.01; C -2.60 -0.67 -1.81; C -1.46 -0.38 2.99; H 3.35 0.44 0.26; C -1.18 0.94 -3.10; H -0.42 -2.09 -2.81; C -3.31 0.34 1.22"}, "highest_top": {"distance_from_the_lowest_site_Å": 5.6, "film's_bonds_changed_since_then": {"made": {"C–H": 1}}, "neighbours_Å": "H 2.06, H 2.08, H 2.18, H 2.35, H 2.35", "guest's_Bader_charge_e": 0.19, "cell's_moment_μB": 0.0, "guest's_Hirshfeld_moment_μB": 0.01, "highest_filled_level": {"over_the_film's_valence_edge_eV": 1.34, "share_on_the_guest": 0.37}, "film's_strain_energy_eV": 0.45, "atoms_within_3.6_Å_of_the_guest_xyz": "H -0.26 -1.94 0.64; H 0.37 1.56 -1.33; H 1.81 -0.85 0.86; H -1.72 1.17 -1.09; H -2.14 -0.38 0.90; H 2.24 1.17 -0.68; H 0.67 2.42 1.20; C 0.17 -2.74 1.23; C 2.41 -1.75 0.63; C 0.38 2.63 -1.61; C -1.89 2.24 -1.28; C -3.00 -1.02 0.58; H -0.64 0.66 -3.11; H 2.83 -1.65 -0.37; H 0.04 -2.51 2.29; C -3.18 -0.93 -0.95; H -1.65 2.94 0.81; C 1.57 -3.01 0.76; C 1.04 3.31 0.68; C -1.43 3.25 -0.21; C 2.69 2.12 -0.99; C 0.09 3.55 -0.48"}, "hops": [{"top_eV": 0.79, "neighbours_at_the_top_Å": "H 1.87, C 2.65", "next_site_eV": 0.48, "neighbours_there_Å": "H 1.87, C 2.56, C 2.61", "guest_moves_Å": 2.7, "film's_largest_move_Å": 2.5}, {"top_eV": 1.35, "neighbours_at_the_top_Å": "H 1.80, C 2.67, C 2.78, C 2.81", "next_site_eV": 0.1, "neighbours_there_Å": "H 1.82, C 2.38", "guest_moves_Å": 3.0, "film's_largest_move_Å": 1.1}, {"top_eV": 0.8, "neighbours_at_the_top_Å": "H 2.14, C 2.48, C 2.58", "next_site_eV": 0.2, "neighbours_there_Å": "C 2.37, C 2.48", "guest_moves_Å": 0.5, "film's_largest_move_Å": 2.2}, {"top_eV": 0.91, "neighbours_at_the_top_Å": "C 2.60, C 2.63", "next_site_eV": 0.75, "neighbours_there_Å": "C 2.29", "guest_moves_Å": 1.6, "film's_largest_move_Å": 0.8}, {"top_eV": 2.57, "neighbours_at_the_top_Å": "H 2.06, H 2.08, H 2.18, H 2.35, H 2.35", "next_site_eV": 0.74, "neighbours_there_Å": "C 2.48, C 2.54, C 2.71", "guest_moves_Å": 6.3, "film's_largest_move_Å": 1.1, "lesser_sites_passed": 2}, {"top_eV": 0.97, "neighbours_at_the_top_Å": "none (the nearest is H at 2.55)", "next_site_eV": 0.2, "neighbours_there_Å": "C 2.37, C 2.48", "guest_moves_Å": 4.3, "film's_largest_move_Å": 0.9, "lesser_sites_passed": 1}], "film's_bonds_changed_at_the_end": {"made": {"C–H": 1}}, "lasting_change_in_the_film_eV": 0.69}}}, "doubts": ["Some of these results are doubtful; see the notes after them."], "notes_on_the_results": {"doubts": ["At the highest top in cell 1, the state in r²SCAN, r²SCAN+rVV10, PBEsol, HSE06 and DD-PBE0 has opposite spins on different atoms, but the structure was found without spin.", "In cell 1 the single points put the barrier far from the search's own, so an electronic state probably differs.", "In cell 2 the guest leaves the film damaged, so a lower way probably exists, which may be a collective one."]}, "run_times": ["further relaxations at one charge, in r²SCAN at the searches' cutoff, in our DFT code, 2 runs (151 atoms): 70 to 86 s each on one H100.", "a stretch of the search for hops, in r²SCAN at the searches' cutoff, in our DFT code, 3 runs (151 atoms): 309 to 437 s each on one H100.", "single points in r²SCAN, with the search for lower states, in our DFT code, 7 runs (150 to 151 atoms): 63 to 1,043 s each on 8 vCPUs (AMD EPYC 9755).", "single points in r²SCAN, then r²SCAN+rVV10, then PBEsol, with the search for lower states, in our DFT code, 4 runs (151 atoms): 169 to 554 s each on 8 vCPUs (AMD EPYC 9755).", "single points in HSE06, then DD-PBE0, with the search for lower states, in our DFT code, 4 runs (151 atoms): 24 to 55 s each on one H100.", "relaxations of the film with the guest taken out, in r²SCAN at the searches' cutoff, in our DFT code, 2 runs (150 atoms): 150 to 201 s each on 4 vCPUs (AMD EPYC 9755).", "searches for saddles and their ends with a learned potential, and not DFT, 2 runs (151 atoms): 315 to 340 s each on one shared H100.", "saddles from proposed paths, in r²SCAN at the searches' cutoff, in our DFT code (151 atoms): 221 s on one H100."]}